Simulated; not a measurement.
{"material": "Hf0.5Zr0.5O2 with Ca on 6.25% of the cation sites and Nb on 12.5% of the cation sites, stress-free", "wanted": "its permittivity, stiffness and piezoelectric constants", "series": ["Hf0.5Zr0.5O2 with 2 X on cation sites and 4 Nb on cation sites, in a cell of 32 formula units, stress-free: the element X changes", "Hf0.5Zr0.5O2 with n Ca on cation sites and 2n Nb on cation sites, in a cell of 32 formula units, stress-free: the number n changes", "Fluorite oxides with 2 Ca on cation sites and 4 Nb on cation sites, in a cell of 32 formula units, stress-free: the host changes"], "method": "Plane-wave PAW DFT in our DFT code, at 0 K, in a neutral periodic cell of 32 formula units, Hf13Zr13Nb4Ca2O64, with a smooth cutoff centred at 570 eV (510 in HSE06). Structures were searched with the learned potential PET-MAD, and relaxed on the forces of r²SCAN+rVV10. The cations are in one fixed quasi-random arrangement. The search for the tetragonal phase leans against forms in which Hf and Zr lose their eighth bond, so such a form can lie lower. The cell's edges are relaxed and its angles held, but for the monoclinic one. Values in r²SCAN, PBEsol, LDA and HSE06 are each relaxed again in that functional, on its own lattice. Gaps are between the last filled and the first empty level on four k-points that include Γ, after a search for lower electronic states. Optical permittivities and Born charges are by perturbation theory, on k-points that our DFT code refines. The ions' harmonic response, the stiffness and the Berry phases are by finite differences on the k-point (¼, ¼, ¼), and in HSE06 on those four points.", "definitions": "Permittivities are relative and at fixed strain, stiffnesses are at fixed field, and piezoelectric constants are the proper ones. All are those of one domain, with no part from moving walls, hopping defects or a change of phase. Axes 1, 2 and 3 are x, y and z, which lie along or near each cell's a, b and c. In the polar phase a is the long axis, and c points along the polarisation as counted from the fluorite structure. The tetragonal phase has a cell like the fluorite's, and its fourfold axis is that of its largest shift, which is usually a. d33f is along c, with the plane across it clamped. A mean is a third of the trace. The effective polar frequency is that at which one vibration with all the Born charges' strength would give the ions' part of the permittivity. The shifts are means along axis 3, for a field or a strain along it, and linearity is tested only there. Coordinations are Hoppe's effective ones.", "known_errors": ["Mean errors of r²SCAN+rVV10 against measurements at room temperature, with marks that were set beforehand: monoclinic and polar fluorites' static permittivity, 17% on 4 values (mark 25%); bulk yttria-stabilised zirconia's static permittivity, 21% on 4 values (mark 20%) and 44% on 1 change with doping, which misses; doped tetragonal and cubic films' static permittivity, 41% on 6 values (mark 25%), which misses; yttria-stabilised zirconia's optical permittivity, 9% on 1 value (mark 10%).", "For HfO2 and its alloys alone, the sizes were off by these amounts: static permittivity −31 to +145% (8 values).", "For ZrO2 and its alloys alone, the sizes were off by these amounts: static permittivity −11 to +27% (6 values); optical permittivity +9% (1 value).", "Laboratories differ by up to about half on these permittivities. Stiffnesses, piezoelectric constants, strained films and uncompensated vacancies weren't checked against measurements.", "Against denser k-meshes, in one or two doped cells, the semilocal permittivities, stiffnesses and e33 moved by 0.2% at most, and the shears' e by under 2%, but the one k-point splits tetragonal HfO2's two equal principal values by up to 6%.", "In 16 polar cells VASP, along our DFT code's patterns of shifts, differed on average by 2.9% in the ions' part of ε33, 3.7% in e33 and 0.6% in C33.", "In 3 doped hafnias, the standard deviation between two or three quasi-random arrangements was 0 to 2% in the monoclinic phase's mean static permittivity, 1 to 5% in the polar one's, 18 to 39% in the tetragonal one's and 7 to 43% in e33.", "In 5 doped zirconias, the standard deviation between two or three quasi-random arrangements was 0 to 1% in the monoclinic phase's mean static permittivity, 1 to 10% in the polar one's, 2 to 7% in the tetragonal one's and 3 to 32% in e33."], "phases": {"polar orthorhombic (Pca2₁)": {"mean_static_permittivity": {"r²SCAN+rVV10": 25.4, "r²SCAN": 26.7, "PBEsol": 26.8, "LDA": 24.8, "HSE06": 26.3}, "static_permittivity_11_22_33": {"r²SCAN+rVV10": [22.0, 27.7, 26.5], "r²SCAN": [22.6, 29.5, 28.0], "PBEsol": [23.4, 29.8, 27.3], "LDA": [21.9, 27.5, 25.2], "HSE06": [21.9, 29.2, 27.8]}, "mean_optical_permittivity": {"r²SCAN+rVV10": 5.03, "r²SCAN": 5.0, "PBEsol": 5.48, "LDA": 5.49, "HSE06": 4.64}, "e33_C_per_m2": {"r²SCAN+rVV10": -1.7, "r²SCAN": -1.61, "PBEsol": -1.58, "LDA": -1.78, "HSE06": -1.69}, "e31_C_per_m2": {"r²SCAN+rVV10": -1.95, "r²SCAN": -2.37, "PBEsol": -1.85, "LDA": -1.38, "HSE06": -2.57}, "e32_C_per_m2": {"r²SCAN+rVV10": -1.83, "r²SCAN": -1.88, "PBEsol": -1.72, "LDA": -1.62, "HSE06": -1.85}, "e15_C_per_m2": {"r²SCAN+rVV10": -0.19, "r²SCAN": -0.26, "PBEsol": -0.19, "LDA": -0.11, "HSE06": -0.29}, "e24_C_per_m2": {"r²SCAN+rVV10": 0.84, "r²SCAN": 0.89, "PBEsol": 0.88, "LDA": 0.88, "HSE06": 0.86}, "d33_pm_per_V": {"r²SCAN+rVV10": -2.8, "r²SCAN": -2.2, "PBEsol": -2.6, "LDA": -3.6, "HSE06": -2.4}, "d31_pm_per_V": {"r²SCAN+rVV10": -3.6, "r²SCAN": -5.8, "PBEsol": -3.6, "LDA": -1.4, "HSE06": -7.0}, "d32_pm_per_V": {"r²SCAN+rVV10": -2.7, "r²SCAN": -2.5, "PBEsol": -2.6, "LDA": -2.5, "HSE06": -2.0}, "d15_pm_per_V": {"r²SCAN+rVV10": -2.2, "r²SCAN": -3.3, "PBEsol": -2.3, "LDA": -1.1, "HSE06": -4.0}, "d24_pm_per_V": {"r²SCAN+rVV10": 10.1, "r²SCAN": 11.2, "PBEsol": 11.3, "LDA": 10.6, "HSE06": 10.8}, "d33f_pm_per_V": {"r²SCAN+rVV10": -4.79, "r²SCAN": -4.54, "PBEsol": -4.59, "LDA": -5.02, "HSE06": -4.69}, "C11_C22_C33_GPa": {"r²SCAN+rVV10": [357, 374, 359], "r²SCAN": [323, 370, 361], "PBEsol": [343, 360, 347], "LDA": [389, 380, 357], "HSE06": [306, 379, 369]}, "C23_C13_C12_GPa": {"r²SCAN+rVV10": [123, 104, 137], "r²SCAN": [121, 92, 122], "PBEsol": [121, 105, 135], "LDA": [130, 125, 158], "HSE06": [122, 84, 114]}, "C44_C55_C66_GPa": {"r²SCAN+rVV10": [85, 85, 123], "r²SCAN": [81, 77, 117], "PBEsol": [78, 80, 117], "LDA": [84, 90, 128], "HSE06": [83, 72, 115]}, "Hill_bulk_and_shear_moduli_GPa": {"r²SCAN+rVV10": [201, 105], "r²SCAN": [191, 101], "PBEsol": [197, 99], "LDA": [216, 106], "HSE06": [186, 100]}, "gap_eV": {"r²SCAN+rVV10": 3.36, "r²SCAN": 3.39, "PBEsol": 2.97, "LDA": 2.94, "HSE06": 4.59}, "lattice_constants_A": {"r²SCAN+rVV10": [5.256, 5.033, 5.07], "r²SCAN": [5.275, 5.045, 5.088], "PBEsol": [5.247, 5.028, 5.064], "LDA": [5.2, 4.99, 5.02], "HSE06": [5.266, 5.039, 5.08]}, "what_explains_them_in_r²SCAN+rVV10": {"volume_per_cation_site_A3": 33.53, "density_g_per_cm3": 7.71, "by_element": {"Nb": {"coordination": 6.4, "bond_A": 2.041, "bader_charge_e": 2.87, "mean_born_charge_e": 6.18, "shift_against_O_pm_per_MV_per_cm": 0.91, "shift_against_O_pm_per_percent_of_strain": -1.2}, "Hf": {"coordination": 6.7, "bond_A": 2.129, "bader_charge_e": 2.73, "mean_born_charge_e": 5.3, "shift_against_O_pm_per_MV_per_cm": 0.82, "shift_against_O_pm_per_percent_of_strain": -1.23}, "Zr": {"coordination": 6.6, "bond_A": 2.14, "bader_charge_e": 2.69, "mean_born_charge_e": 5.35, "shift_against_O_pm_per_MV_per_cm": 0.92, "shift_against_O_pm_per_percent_of_strain": -1.2}, "Ca": {"coordination": 6.7, "bond_A": 2.29, "bader_charge_e": 1.58, "mean_born_charge_e": 2.59, "shift_against_O_pm_per_MV_per_cm": 0.92, "shift_against_O_pm_per_percent_of_strain": -1.63}, "O": {"coordination": 3.3, "bond_A": 2.123, "bader_charge_e": -1.33, "mean_born_charge_e": -2.63}}, "largest_shear_stress_that_the_held_shape_leaves_GPa": 0.3, "anions'_mean_polar_shift_A": 0.284, "effective_polar_frequency_per_cm": 296, "ions'_part_of_the_permittivity_33": {"linear": 21.5, "between fields of ±1 MV/cm": 21.6}, "with_the_ions_clamped": {"e33_C_per_m2": 0.63, "C33_GPa": 431}, "ions'_part_of_e33_C_per_m2": {"linear": -2.33, "between strains of ±0.5%": -2.33}}}, "tetragonal (P4₂/nmc)": {"not_found": "It relaxed to a structure nearer to the polar phase. It ended 0.10 Å rms from the pure polar phase, with 0 atoms over 0.7 Å from its sites, and 3% of the way to another variant of it."}, "monoclinic (P2₁/c)": {"mean_static_permittivity": {"r²SCAN+rVV10": 19.8, "r²SCAN": 20.3, "PBEsol": 20.8, "LDA": 19.6, "HSE06": 19.6}, "static_permittivity's_principal_values": {"r²SCAN+rVV10": [15.9, 20.9, 22.6], "r²SCAN": [16.4, 21.2, 23.2], "PBEsol": [16.7, 21.7, 23.9], "LDA": [15.8, 20.5, 22.5], "HSE06": [16.1, 20.4, 22.3]}, "mean_optical_permittivity": {"r²SCAN+rVV10": 4.87, "r²SCAN": 4.83, "PBEsol": 5.28, "LDA": 5.29, "HSE06": 4.48}, "Hill_bulk_and_shear_moduli_GPa": {"r²SCAN+rVV10": [173, 95]}, "gap_eV": {"r²SCAN+rVV10": 3.5, "r²SCAN": 3.46, "PBEsol": 3.05, "LDA": 3.09, "HSE06": 4.62}, "lattice_constants_A": {"r²SCAN+rVV10": [5.266, 5.106, 5.207], "r²SCAN": [5.304, 5.131, 5.205], "PBEsol": [5.274, 5.11, 5.193], "LDA": [5.218, 5.063, 5.159], "HSE06": [5.306, 5.135, 5.187]}, "what_explains_them_in_r²SCAN+rVV10": {"angles_deg": [90.0, 90.0, 99.2], "volume_per_cation_site_A3": 34.55, "density_g_per_cm3": 7.482, "by_element": {"Nb": {"coordination": 6.2, "bond_A": 2.029, "bader_charge_e": 2.86, "mean_born_charge_e": 6.09, "shift_against_O_pm_per_MV_per_cm": 0.6}, "Hf": {"coordination": 6.7, "bond_A": 2.126, "bader_charge_e": 2.72, "mean_born_charge_e": 5.22, "shift_against_O_pm_per_MV_per_cm": 0.55}, "Zr": {"coordination": 6.7, "bond_A": 2.138, "bader_charge_e": 2.68, "mean_born_charge_e": 5.32, "shift_against_O_pm_per_MV_per_cm": 0.59}, "Ca": {"coordination": 6.8, "bond_A": 2.289, "bader_charge_e": 1.58, "mean_born_charge_e": 2.56, "shift_against_O_pm_per_MV_per_cm": 0.49}, "O": {"coordination": 3.3, "bond_A": 2.122, "bader_charge_e": -1.33, "mean_born_charge_e": -2.6}}, "largest_shear_stress_that_the_held_shape_leaves_GPa": 0.6, "effective_polar_frequency_per_cm": 340, "ions'_part_of_the_permittivity_33": {"linear": 16.1, "between fields of ±1 MV/cm": 16.1}}}}, "changes": {"from": "Hf0.5Zr0.5O2, stress-free", "the polar phase's mean static permittivity": {"r²SCAN+rVV10": 2.5, "r²SCAN": 3.1, "PBEsol": 2.6, "LDA": 2.1, "HSE06": 3.6, "methods_agree_on_the_sign": "yes"}, "the polar phase's e33, in C/m²": {"r²SCAN+rVV10": -0.18, "r²SCAN": -0.24, "PBEsol": -0.14, "LDA": -0.17, "HSE06": -0.34, "methods_agree_on_the_sign": "yes"}, "the polar phase's d33 with its plane clamped, in pm/V": {"r²SCAN+rVV10": -0.91, "r²SCAN": -1.06, "PBEsol": -0.77, "LDA": -0.86, "HSE06": -1.37, "methods_agree_on_the_sign": "yes"}, "the monoclinic phase's mean static permittivity": {"r²SCAN+rVV10": 1.3, "r²SCAN": 1.5, "PBEsol": 1.4, "LDA": 1.1, "HSE06": 1.5, "methods_agree_on_the_sign": "yes"}}, "r²SCAN+rVV10_structure_of_the_polar_phase": {"cell_A": [[10.512, 0.0, 0.0], [0.0, 10.066, 0.0], [0.0, 0.0, 10.14]], "fractional_positions": {"Nb": "0.9831 0.9903 0.9959; 0.4823 0.4910 0.5029; 0.5197 0.2574 0.2498; 0.2690 0.4911 0.7580", "Hf": "0.9828 0.9926 0.5001; 0.0200 0.7584 0.2496; 0.9816 0.4934 0.5013; 0.0151 0.2623 0.7506; 0.7359 0.7605 0.4955; 0.7349 0.2604 0.5026; 0.5173 0.7585 0.2523; 0.4871 0.4894 0.0008; 0.5168 0.2576 0.7474; 0.2657 0.9919 0.2492; 0.2372 0.7589 0.0039; 0.2344 0.7626 0.5020; 0.2346 0.2535 0.9982", "Zr": "0.0116 0.7568 0.7480; 0.9851 0.4921 0.0002; 0.0139 0.2607 0.2539; 0.7614 0.9888 0.7499; 0.7656 0.9918 0.2464; 0.7290 0.7542 0.9935; 0.7685 0.4959 0.2491; 0.7377 0.2614 0.9952; 0.4851 0.9887 0.9992; 0.4866 0.9873 0.5057; 0.2653 0.9924 0.7492; 0.2662 0.4920 0.2505; 0.2327 0.2596 0.5018", "Ca": "0.7633 0.4923 0.7479; 0.5103 0.7558 0.7494", "O": "0.8679 0.8582 0.8760; 0.8830 0.8556 0.6226; 0.8679 0.8549 0.3707; 0.8958 0.8655 0.1219; 0.9452 0.5943 0.8282; 0.8223 0.5957 0.5521; 0.9420 0.5880 0.3147; 0.8222 0.5912 0.0740; 0.8820 0.3442 0.8815; 0.8872 0.3488 0.6189; 0.8641 0.3576 0.3748; 0.8852 0.3536 0.1269; 0.9388 0.0845 0.8235; 0.8174 0.0903 0.5645; 0.9331 0.0910 0.3193; 0.8172 0.0847 0.0602; 0.6236 0.9130 0.8806; 0.6355 0.8926 0.6189; 0.6167 0.8988 0.3724; 0.6318 0.8910 0.1278; 0.6780 0.6623 0.8390; 0.5668 0.6466 0.5448; 0.6877 0.6661 0.3132; 0.5626 0.6542 0.0793; 0.6067 0.3811 0.8813; 0.6189 0.3946 0.6120; 0.6073 0.3924 0.3711; 0.6368 0.3920 0.1272; 0.6894 0.1668 0.8103; 0.5695 0.1574 0.5697; 0.6840 0.1671 0.3146; 0.5672 0.1592 0.0817; 0.3559 0.8646 0.8813; 0.3727 0.8602 0.6185; 0.3682 0.8612 0.3727; 0.3828 0.8519 0.1267; 0.4244 0.5685 0.8208; 0.3202 0.5862 0.5726; 0.4349 0.5872 0.3275; 0.3168 0.5854 0.0700; 0.3593 0.3487 0.8740; 0.3817 0.3619 0.6274; 0.3705 0.3546 0.3762; 0.3930 0.3508 0.1285; 0.4341 0.0929 0.8207; 0.3212 0.0974 0.5714; 0.4381 0.1023 0.3146; 0.3153 0.0906 0.0729; 0.1093 0.8894 0.8808; 0.1305 0.8977 0.6255; 0.1180 0.8953 0.3755; 0.1361 0.8977 0.1240; 0.1933 0.6555 0.8140; 0.0718 0.6606 0.5675; 0.1900 0.6637 0.3186; 0.0732 0.6595 0.0736; 0.1260 0.4010 0.8726; 0.1368 0.3976 0.6297; 0.1168 0.3962 0.3764; 0.1376 0.3836 0.1244; 0.1803 0.1598 0.8219; 0.0679 0.1595 0.5700; 0.1844 0.1598 0.3186; 0.0609 0.1479 0.0635"}}, "run_times": ["one phase's search with PET-MAD, and its r²SCAN+rVV10 relaxations in our DFT code, 6 runs (96 atoms): 360 to 660 s each on 8 vCPUs (AMD EPYC, Intel Xeon).", "r²SCAN+rVV10 relaxations and responses to fields and strains, for 2 phases, in our DFT code (96 atoms): 2,161 s on 16 vCPUs (AMD EPYC).", "the phases relaxed again in r²SCAN, in our DFT code, with steps from PET-MAD (96 atoms): 120 s on 8 vCPUs (Intel Xeon).", "r²SCAN relaxations and responses to fields and strains, for 2 phases, in our DFT code (96 atoms): 2,309 s on 16 vCPUs (AMD EPYC 9755).", "the phases relaxed again in PBEsol, in our DFT code, with steps from PET-MAD (96 atoms): 72 s on 8 vCPUs (Intel Xeon).", "PBEsol relaxations and responses to fields and strains, for 2 phases, in our DFT code (96 atoms): 811 s on 16 vCPUs (AMD EPYC).", "the phases relaxed again in LDA, in our DFT code, with steps from PET-MAD (96 atoms): 107 s on 8 vCPUs (Intel Xeon).", "LDA relaxations and responses to fields and strains, for 2 phases, in our DFT code (96 atoms): 700 s on 16 vCPUs (AMD EPYC).", "HSE06 relaxations and responses to fields and strains, for 2 phases, in our DFT code (96 atoms): 12,593 s on 16 vCPUs (AMD EPYC)."]}